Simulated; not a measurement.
{"formula": "TiS3", "space_group": "P2_1/m", "property": "surface energy and band edges", "of": {"face": "(1 0 -1)", "termination": "S, with 2 S at 0.38 Å beneath it as cut"}, "method": {"name": "r²SCAN+rVV10 on a slab, with HSE06 for the band edges that are marked so", "program": "dft", "known_error": "In our tests on ten faces, ionisation energies were on average 0.4 eV off in HSE06 and 0.8 in r²SCAN, and up to 1.1 and 1.7 too low (MgO), and seven faces' affinities 0.3 and 0.4 eV off on average, and up to 0.9 and 1.2; the surface energy is untested."}, "notes": ["Layers, chains or molecules can stay where the learned potential left them, with forces under the limit, so the outer atoms' moves are unsure.", "The cut breaks 6.2 Ti–S (2.66 Å) bonds per nm², for the two new faces together.", "The slab is bare and stoichiometric. A learned potential (PET-OMat) chose its cut and starting positions, from which r²SCAN+rVV10 relaxed it, with its middle held. A reconstruction may have been missed."], "caution": "The crystal's structure or ground state is in some doubt; see the notes after the results.", "structure": {"cell": {"a": 4.996, "b": 3.402, "c": 8.818, "beta": 97.44}, "sites": [["Ti", "2e", 0.2155, 0.25, 0.3476], ["S", "2e", 0.0293, 0.25, 0.822], ["S", "2e", 0.6227, 0.25, 0.8254], ["S", "2e", 0.7381, 0.25, 0.4498]], "relaxed_in": "r²SCAN+rVV10", "starting_structure": "a measured one from the Crystallography Open Database", "slab": {"atoms": 40, "thickness_A": 22.9, "surface_cell": {"a": 3.4, "b": 9.56, "gamma": 90.0}}}, "values": {"surface_energy_J_per_m2": 0.32, "ionisation_energy_eV": 5.47, "electron_affinity_eV": 4.98, "ionisation_energy_hse06_eV": 5.71, "electron_affinity_hse06_eV": 4.62, "gap_at_face_eV": 0.48, "tensile_surface_stress_averaged_over_directions_N_per_m": 0.2, "outer_atoms_move_out_from_slab_middle_A": {"S": -0.01}}, "ground_state": {"method": "r²SCAN+rVV10", "program": "dft", "energy_above_hull_meV_per_atom": 0, "magnetic_order": "none"}, "notes_on_the_results": {"notes": ["Another cut of this face gives 0.38 J/m².", "The remaining notes are on the crystal's structure and ground state.", "Learned potentials relaxed some other structures of this formula and put them higher, and DFT didn't calculate them, so one may still be lower.", "In r²SCAN+rVV10, a gap as narrow as this crystal's is often half the real one, or less."]}, "run_times": {"this_property": ["The learned potential PET-OMat, first guess at the structure, which DFT may not use (8 atoms): 9 s on 4 vCPUs (Intel Xeon).", "The learned potential PET-OMat, screening and relaxations of candidate slabs, 3 runs (at most 128 atoms): from 49 s (1 face) to 2.7 min (13 faces) on 16 vCPUs, summing to 4.7 min.", "r²SCAN+rVV10 relaxation in a fixed cell, 8 runs (cell with vacuum): from 18 s (16 atoms, 35 k-points, 3 steps) to 2.5 min (24 atoms, 21 k-points, 5 steps) on 16 vCPUs, summing to 11 min.", "r²SCAN+rVV10 single point, 8 runs (cell with vacuum): from 9 s (16 atoms, 54 k-points) to 38 s (40 atoms, 36 k-points) on 16 vCPUs (AMD EPYC), summing to 3.1 min.", "r²SCAN+rVV10 single point, 7 runs: from 13 s (8 atoms, 216 k-points) to 65 s (24 atoms, 10 k-points, cell with vacuum) on 4 vCPUs, summing to 4.3 min.", "r²SCAN+rVV10 single point with band energies, 4 runs (cell with vacuum): from 34 s (24 atoms, 54 k-points, bands at 37 k-points) to 1.7 min (40 atoms, 27 k-points, bands at 23 k-points) on 16 vCPUs (AMD EPYC), summing to 4.0 min.", "r²SCAN+rVV10 single point with band energies, 2 runs (8 atoms, bands at 1 k-point): 9 s (120 k-points) and 11 s (150 k-points) on 4 vCPUs (AMD EPYC).", "HSE06 single point with band energies (8 atoms, 120 k-points, bands at 2 k-points): 42 s on 16 vCPUs (AMD EPYC).", "HSE06 single point, 4 runs (cell with vacuum): from 87 s (16 atoms, 20 k-points) to 5.9 min (24 atoms, 10 k-points) on 16 vCPUs, summing to 12 min.", "Together these used 9.9 vCPU-hours.", "These runs were for 4 cuts of its faces together."]}}